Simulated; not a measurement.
{"formula": "Li3Y3HfS8", "space_group": "R-3m", "property": "band gap", "method": {"name": "HSE06, without phonons or spin–orbit coupling, but for the values that name the coupling", "program": "dft", "known_error": "In our tests on 150 semiconductors to which it gave 1 to 4 eV, HSE06 missed the measured gap by 0.3 eV on average, and was up to about 1 eV too narrow in ionic ones."}, "notes": ["HSE06's band edges were sought on its k-mesh, at points where the ground state's bands lie at or near their edges, and where its own levels pointed to a narrower gap. So a place that symmetry doesn't fix is usually taken from those bands, and is only rough.", "The change that spin–orbit coupling makes to the gap is from HSE06 made self-consistent with it.", "Coordinates of k are in the reciprocal axes of the conventional cell."], "values": {"band_gap_eV": 2.61, "gap_type": "indirect, but nearly direct", "valence_top_at": "near k = (0.11, 0.11, 0)", "conduction_bottom_at": "Γ", "least_direct_gap_eV": 2.62, "least_direct_gap_at": "Γ", "band_gap_with_spin_orbit_eV": 2.59, "gap_type_with_spin_orbit": "direct, or nearly so", "least_direct_gap_with_spin_orbit_eV": 2.59}, "structure": {"cell": {"a": 7.749, "c": 18.444}, "sites": [["Li", "9d", 0.5, 0, 0.5], ["Y", "9e", 0.5, 0, 0], ["Hf", "3a", 0, 0, 0], ["S", "6c", 0, 0, 0.25], ["S", "18h", 0.1566, 0.8434, 0.0798]], "relaxed_in": "r²SCAN", "starting_structure": "a calculated one from the Alexandria database"}, "ground_state": {"method": "r²SCAN", "program": "dft", "energy_above_hull_meV_per_atom": 0, "band_gap_eV": 2.07, "band_gap_with_spin_orbit_eV": 2.06, "magnetic_order": "none"}, "notes_on_the_results": {"notes": ["At their nearest, the two edges' k-points lie 0.18 Å⁻¹ apart."]}, "run_times": {"this_property": ["HSE06 single point with band energies, 2 runs (15 atoms): 7 s (16 k-points, bands at 1 k-point) and 20 s (3×3×3 k-mesh, bands at 3 k-points) on 16 vCPUs.", "HSE06+SOC single point with band energies (15 atoms, 16 k-points, bands at 1 k-point): 51 s on 16 vCPUs (AMD EPYC).", "Together these used 21 vCPU-minutes."]}}